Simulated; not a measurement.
{"material": "CoGa₃ on InAlAs₂(001)", "family": "metallic compounds on III–V and II–VI semiconductors", "design": {"semiconductor": "InAlAs2", "face": "(001)", "contact": "CoGa3"}, "name": "CoGa₃ on InAlAs₂(001)", "semiconductor": "InAlAs2", "semiconductor_face": "(001)", "contact": "CoGa3", "contact_structure": "relaxed from COD 1536084", "contact_space_group": "P4_2/mnm", "spin": "none, so any magnetic order is left out", "terminating_element": null, "segregated_element": null, "method": "Periodic cells of alternating semiconductor and contact, each with two interfaces and its own orientation of the contact, which takes the strain. The learned potential PET-MAD chose each cell's endings and arrangement. Our DFT code then relaxed all but the semiconductor's middle in r²SCAN (PAW, 480 eV). A barrier joins r²SCAN's Fermi level to the bulk's HSE06 band edges through the electrostatic potential in that middle, with spin–orbit coupling in the valence edge. It and the interface energy are means of the cell's two interfaces. The interface energy is against the bulk semiconductor and the strained contact, whose strain energy is the learned potential's, at the chemical potentials given, which are in the middle of any range that is left free, and against the pure element for any added atoms. That with no reservoir has each cell at the potentials that favour it least, of those that the two crystals allow with the difference between the two mixed elements held as given. A relaxation has settled once its forces are under 0.12 eV/Å and the next step promises under 0.03 eV, or once they are under 0.35 eV/Å and two steps have gained under 0.03 eV.", "check_against_measurements": {"summary": "This method failed its comparison with measurements on such contacts. Against 47 published barriers of cleanly laid contacts on III–V crystals, nearly all pure metals and two on an antimony-covered face, it was 0.30 eV off (root mean square), and 0.19 eV too low on average. The difference between two contacts on one crystal was 0.22 eV off, which is worse than the 0.17 eV of predicting none, though the difference between two semiconductors under one metal did beat that. These compounds, the ordered alloys and interface energies are unchecked. So these values are this method's, and aren't known to be a real contact's.", "properties": {}}, "notes": ["arsenic's chemical potential is against its layers as r²SCAN relaxed them, which lie much further apart than in grey arsenic", "every interface is clean and at 0 K; the search lets the outer 3 to 4 Å of each crystal mix, which for a reactive metal can take up most or all of the contact, as that may be only 11 Å thick", "the search is short and can miss the lowest arrangement, and the barriers have no image lowering or band bending", "the k-mesh is shifted to leave out the zone's centre, so states at a band's very edge aren't sampled; a negative barrier means that the Fermi level lies in the band, and its size is rough", "VASP supplied the band edges' small steps from the k-mesh to the true extrema, and the spin–orbit shift", "the two mixed elements' chemical potentials differ as the energies of formation of InAs and AlAs do, or as nearly as the contact allows", "InAlAs₂ is an ordered crystal, which stands for the alloy with equal parts"], "caution": "Some of these results are doubtful; see the notes after them.", "electron_barrier_eV": 0.55, "hole_barrier_eV": 0.81, "hse06_band_gap_eV": 1.36, "interface_energy_J_per_m2": 0.79, "interface_energy_with_no_reservoir_J_per_m2": 0.98, "values_are": "means over the cells", "cells_without_a_result": 0, "barrier_standard_error_eV": 0.08, "barrier_standard_error_is": "from the 0.14 eV by which such a contact's cells usually scatter", "chemical_potentials_against_the_elements_eV": {"In": -0.37, "Al": -0.85, "As": -0.37, "Co": -0.39, "Ga": -0.13}, "cells": [{"contact_face": "(001)", "contact_strains_percent": [-4.9, -4.9], "area_angstrom2": 69.1, "formula": "Al16As36Co21Ga56In16", "electron_barrier_eV": 0.51, "hole_barrier_eV": 0.85, "interface_energy_J_per_m2": 0.7, "k_mesh": [4, 4, 1], "largest_force_eV_per_angstrom": 0.106, "relaxation_settled": true, "thickest_mixed_layer_angstrom": 0.0, "contact_atoms": 77, "contact_atoms_over_3.6_angstrom_from_the_semiconductors": 58, "structure_from_the_learned_potential": {"lattice_angstrom": [[8.311, 0.0, 0.0], [0.0, 8.311, 0.0], [0.049, -2.333, 42.365]], "species": ["Ga", "Ga", "Ga", "Ga", "Ga", "Ga", "Ga", "Ga", "Co", "Co", "Co", "Co", "Ga", "Ga", "Ga", "Ga", "Co", "As", "As", "As", "As", "In", "In", "In", "In", "As", "As", "As", "As", "Al", "Al", "Al", "Al", "As", "As", "As", "As", "In", "In", "In", "In", "As", "As", "As", "As", "Al", "Al", "Al", "Al", "As", "As", "As", "As", "In", "In", "In", "In", "As", "As", "As", "As", "Al", "Al", "Al", "Al", "As", "As", "As", "As", "In", "In", "In", "In", "As", "As", "As", "As", "Al", "Al", "Al", "Al", "As", "As", "As", "As", "Ga", "Ga", "Ga", "Ga", "Ga", "Ga", "Ga", "Ga", "Co", "Co", "Co", "Co", "Ga", "Ga", "Ga", "Ga", "Ga", "Ga", "Ga", "Ga", "Ga", "Ga", "Co", "Co", "Ga", "Ga", "Co", "Co", "Ga", "Ga", "Ga", "Ga", "Ga", "Ga", "Ga", "Ga", "Co", "Co", "Ga", "Ga", "Ga", "Ga", "Co", "Co", "Ga", "Ga", "Ga", "Ga", "Ga", "Ga", "Ga", "Ga", "Ga", "Ga", "Co", "Co", "Ga", "Ga", "Co", "Co"], "cartesian_positions_angstrom": [[8.247, 4.383, -15.498], [3.99, 0.241, -15.46], [5.52, 4.462, -15.408], [1.31, 0.237, -15.355], [6.88, 1.496, -15.277], [2.73, 3.023, -15.233], [2.737, 5.79, -15.196], [6.762, 7.036, -15.091], [1.542, 4.346, -13.836], [5.573, 0.294, -13.826], [8.159, 0.181, -13.478], [4.147, 4.546, -13.5], [4.702, 2.306, -13.408], [0.17, 2.576, -13.259], [0.231, 6.073, -13.14], [3.933, 7.064, -13.047], [6.23, 6.42, -12.719], [6.249, 4.148, -12.32], [1.824, 8.164, -12.078], [2.515, 4.185, -11.824], [6.564, 0.255, -11.816], [2.156, 1.959, -10.365], [6.194, 6.194, -10.198], [1.998, 6.236, -10.186], [6.226, 2.399, -10.124], [0.088, 2.116, -8.669], [4.128, 2.052, -8.6], [4.12, 6.253, -8.599], [8.254, 6.212, -8.572], [0.002, 0.029, -7.285], [0.02, 4.139, -7.232], [4.18, 8.306, -7.224], [4.131, 4.155, -7.258], [6.259, 0.005, -5.906], [6.226, 4.146, -5.922], [2.077, 0.004, -5.919], [2.082, 4.159, -5.889], [6.233, 6.233, -4.298], [6.233, 2.078, -4.298], [2.078, 6.233, -4.298], [2.078, 2.078, -4.298], [0.0, 6.233, -2.695], [0.0, 2.078, -2.695], [4.156, 6.233, -2.695], [4.156, 2.078, -2.695], [0.0, 0.0, -1.348], [0.0, 4.156, -1.348], [4.156, 8.311, -1.348], [4.156, 4.156, -1.348], [6.233, 0.0, 0.0], [6.233, 4.156, 0.0], [2.078, 0.0, 0.0], [2.078, 4.156, 0.0], [6.233, 6.233, 1.603], [6.233, 2.078, 1.603], [2.078, 6.233, 1.603], [2.078, 2.078, 1.603], [0.0, 6.233, 3.206], [0.0, 2.078, 3.206], [4.156, 6.233, 3.206], [4.156, 2.078, 3.206], [0.0, 0.0, 4.554], [0.0, 4.156, 4.554], [4.156, 8.311, 4.554], [4.156, 4.156, 4.554], [6.233, 0.004, 5.904], [6.233, 4.141, 5.904], [2.077, -0.014, 5.903], [2.077, 4.159, 5.904], [6.254, 6.228, 7.492], [2.098, 2.072, 7.492], [2.046, 6.228, 7.523], [6.201, 2.072, 7.524], [4.168, 6.222, 9.073], [0.012, 2.068, 9.074], [8.288, 6.222, 9.158], [4.132, 2.068, 9.159], [4.165, 8.25, 10.463], [0.009, 4.094, 10.464], [4.168, 4.194, 10.464], [0.012, 0.038, 10.463], [6.246, 0.006, 11.84], [2.09, 4.162, 11.84], [2.089, 8.272, 11.843], [6.245, 4.116, 11.845], [5.533, 2.058, 13.172], [1.378, 6.214, 13.171], [6.564, 6.22, 13.27], [2.409, 2.064, 13.27], [0.612, 0.096, 14.802], [4.768, 4.251, 14.802], [0.599, 4.022, 14.804], [4.755, 8.178, 14.804], [4.107, 2.062, 15.033], [8.263, 6.217, 15.033], [5.658, 6.218, 15.407], [1.502, 2.062, 15.407], [2.802, 0.681, 16.713], [6.958, 4.837, 16.714], [2.8, 3.45, 16.706], [6.956, 7.606, 16.706], [1.416, 6.216, 16.857], [5.572, 2.061, 16.856], [4.02, 6.216, 16.948], [8.175, 2.061, 16.947], [0.65, 8.264, 18.484], [4.805, 4.106, 18.485], [2.737, 4.944, 18.576], [6.892, 0.79, 18.575], [0.65, 4.168, 18.488], [4.806, 8.325, 18.487], [2.737, 7.491, 18.577], [6.893, 3.335, 18.577], [1.431, 6.222, 20.18], [5.586, 2.066, 20.182], [4.08, 6.216, 20.15], [8.235, 2.059, 20.151], [2.728, 3.358, 20.302], [6.881, 7.513, 20.296], [2.723, 0.759, 20.306], [6.876, 4.912, 20.307], [8.168, 6.217, 21.931], [4.015, 2.062, 21.94], [0.649, 4.136, 21.928], [4.805, 8.294, 21.929], [0.636, 8.303, 21.936], [4.792, 4.149, 21.941], [5.616, 6.219, 21.944], [1.461, 2.062, 21.946], [2.726, 0.747, 23.564], [6.89, 4.913, 23.565], [2.719, 3.362, 23.575], [6.874, 7.529, 23.564], [1.44, 6.209, 23.677], [5.606, 2.054, 23.681], [4.058, 6.226, 23.714], [8.233, 2.062, 23.729], [0.634, 8.221, 25.336], [4.807, 4.127, 25.331], [2.726, 4.944, 25.308], [6.896, 0.777, 25.338], [0.62, 4.217, 25.392], [4.797, 8.34, 25.36], [2.734, 7.492, 25.321], [6.897, 3.332, 25.3]]}, "structure_relaxed_in_r2scan": {"lattice_angstrom": [[8.311, 0.0, 0.0], [0.0, 8.311, 0.0], [0.058, -2.317, 42.34]], "species": ["Ga", "Ga", "Ga", "Ga", "Ga", "Ga", "Ga", "Ga", "Co", "Co", "Co", "Co", "Ga", "Ga", "Ga", "Ga", "Co", "As", "As", "As", "As", "In", "In", "In", "In", "As", "As", "As", "As", "Al", "Al", "Al", "Al", "As", "As", "As", "As", "In", "In", "In", "In", "As", "As", "As", "As", "Al", "Al", "Al", "Al", "As", "As", "As", "As", "In", "In", "In", "In", "As", "As", "As", "As", "Al", "Al", "Al", "Al", "As", "As", "As", "As", "In", "In", "In", "In", "As", "As", "As", "As", "Al", "Al", "Al", "Al", "As", "As", "As", "As", "Ga", "Ga", "Ga", "Ga", "Ga", "Ga", "Ga", "Ga", "Co", "Co", "Co", "Co", "Ga", "Ga", "Ga", "Ga", "Ga", "Ga", "Ga", "Ga", "Ga", "Ga", "Co", "Co", "Ga", "Ga", "Co", "Co", "Ga", "Ga", "Ga", "Ga", "Ga", "Ga", "Ga", "Ga", "Co", "Co", "Ga", "Ga", "Ga", "Ga", "Co", "Co", "Ga", "Ga", "Ga", "Ga", "Ga", "Ga", "Ga", "Ga", "Ga", "Ga", "Co", "Co", "Ga", "Ga", "Co", "Co"], "cartesian_positions_angstrom": [[8.245, 4.353, -15.499], [3.968, 0.213, -15.442], [5.507, 4.457, -15.391], [1.304, 0.194, -15.351], [6.861, 1.51, -15.235], [2.687, 2.961, -15.197], [2.72, 5.787, -15.167], [6.741, 7.002, -15.072], [1.524, 4.326, -13.85], [5.557, 0.285, -13.828], [8.124, 0.167, -13.492], [4.136, 4.56, -13.495], [4.707, 2.304, -13.37], [0.334, 2.462, -13.311], [0.252, 6.089, -13.202], [3.944, 7.058, -13.042], [6.243, 6.444, -12.732], [6.293, 4.172, -12.376], [1.84, 8.163, -12.071], [2.486, 4.194, -11.804], [6.541, 0.291, -11.791], [2.187, 1.96, -10.364], [6.158, 6.209, -10.221], [1.972, 6.248, -10.183], [6.259, 2.476, -10.16], [0.102, 2.112, -8.681], [4.164, 2.054, -8.617], [4.097, 6.25, -8.604], [8.229, 6.209, -8.58], [-0.004, 0.026, -7.297], [0.019, 4.136, -7.244], [4.182, 8.309, -7.236], [4.126, 4.149, -7.27], [6.257, 0.007, -5.899], [6.222, 4.145, -5.917], [2.073, 0.004, -5.916], [2.08, 4.158, -5.885], [6.233, 6.233, -4.298], [6.233, 2.078, -4.298], [2.078, 6.233, -4.298], [2.078, 2.078, -4.298], [0.0, 6.233, -2.695], [0.0, 2.078, -2.695], [4.156, 6.233, -2.695], [4.156, 2.078, -2.695], [0.0, 0.0, -1.348], [0.0, 4.156, -1.348], [4.156, 8.311, -1.348], [4.156, 4.156, -1.348], [6.233, 0.0, 0.0], [6.233, 4.156, 0.0], [2.078, 0.0, 0.0], [2.078, 4.156, 0.0], [6.233, 6.233, 1.603], [6.233, 2.078, 1.603], [2.078, 6.233, 1.603], [2.078, 2.078, 1.603], [0.0, 6.233, 3.206], [0.0, 2.078, 3.206], [4.156, 6.233, 3.206], [4.156, 2.078, 3.206], [0.0, 0.0, 4.554], [0.0, 4.156, 4.554], [4.156, 8.311, 4.554], [4.156, 4.156, 4.554], [6.233, 0.006, 5.909], [6.233, 4.143, 5.909], [2.077, -0.012, 5.909], [2.078, 4.161, 5.909], [6.258, 6.23, 7.496], [2.102, 2.074, 7.496], [2.047, 6.229, 7.532], [6.202, 2.074, 7.532], [4.168, 6.226, 9.071], [0.013, 2.07, 9.071], [8.289, 6.226, 9.161], [4.133, 2.07, 9.161], [4.164, 8.25, 10.472], [0.009, 4.094, 10.472], [4.164, 4.201, 10.472], [0.009, 0.045, 10.472], [6.241, 0.014, 11.856], [2.084, 4.17, 11.856], [2.084, 8.279, 11.857], [6.24, 4.123, 11.856], [5.476, 2.067, 13.189], [1.321, 6.224, 13.19], [6.52, 6.223, 13.299], [2.364, 2.068, 13.299], [0.631, 0.085, 14.868], [4.787, 4.239, 14.868], [0.63, 4.049, 14.866], [4.786, 8.202, 14.864], [4.104, 2.065, 15.082], [8.261, 6.222, 15.084], [5.645, 6.221, 15.425], [1.487, 2.067, 15.425], [2.798, 0.675, 16.689], [6.953, 4.831, 16.692], [2.795, 3.46, 16.689], [6.951, 7.617, 16.688], [1.385, 6.219, 16.911], [5.54, 2.064, 16.909], [4.013, 6.221, 16.939], [8.165, 2.069, 16.936], [0.673, 8.305, 18.455], [4.824, 4.142, 18.46], [2.745, 4.938, 18.563], [6.902, 0.786, 18.561], [0.668, 4.143, 18.468], [4.826, 8.297, 18.462], [2.746, 7.502, 18.555], [6.9, 3.346, 18.56], [1.435, 6.226, 20.157], [5.586, 2.067, 20.159], [4.104, 6.221, 20.123], [8.255, 2.061, 20.131], [2.727, 3.372, 20.299], [6.887, 7.532, 20.294], [2.724, 0.744, 20.309], [6.874, 4.904, 20.303], [8.179, 6.221, 21.898], [4.025, 2.069, 21.908], [0.637, 4.133, 21.921], [4.794, 8.292, 21.92], [0.635, 8.311, 21.936], [4.794, 4.154, 21.943], [5.609, 6.222, 21.935], [1.452, 2.067, 21.943], [2.731, 0.761, 23.565], [6.899, 4.944, 23.571], [2.72, 3.364, 23.569], [6.869, 7.563, 23.536], [1.433, 6.196, 23.666], [5.589, 2.045, 23.678], [4.055, 6.225, 23.704], [8.233, 2.064, 23.73], [0.612, 8.177, 25.311], [4.817, 4.144, 25.312], [2.73, 4.925, 25.305], [6.89, 0.772, 25.362], [0.609, 4.23, 25.397], [4.797, 8.325, 25.369], [2.734, 7.5, 25.308], [6.894, 3.336, 25.286]]}}, {"contact_face": "(100)", "contact_strains_percent": [6.3, 2.6], "area_angstrom2": 86.3, "formula": "Al20As45Co24Ga68In20", "electron_barrier_eV": 0.54, "hole_barrier_eV": 0.82, "interface_energy_J_per_m2": 0.87, "k_mesh": [4, 4, 1], "largest_force_eV_per_angstrom": 0.063, "relaxation_settled": true, "thickest_mixed_layer_angstrom": 0.0, "contact_atoms": 92, "contact_atoms_over_3.6_angstrom_from_the_semiconductors": 69, "structure_from_the_learned_potential": {"lattice_angstrom": [[4.156, 8.311, 0.0], [-8.311, 4.156, 0.0], [4.37, 2.988, 42.49]], "species": ["Ga", "Co", "Ga", "Ga", "Ga", "Co", "Ga", "Ga", "Ga", "Ga", "Co", "Ga", "Co", "Ga", "Ga", "Ga", "Co", "Ga", "Co", "Ga", "Ga", "Ga", "As", "As", "As", "As", "As", "In", "In", "In", "In", "In", "As", "As", "As", "As", "As", "Al", "Al", "Al", "Al", "Al", "As", "As", "As", "As", "As", "In", "In", "In", "In", "In", "As", "As", "As", "As", "As", "Al", "Al", "Al", "Al", "Al", "As", "As", "As", "As", "As", "In", "In", "In", "In", "In", "As", "As", "As", "As", "As", "Al", "Al", "Al", "Al", "Al", "As", "As", "As", "As", "As", "In", "In", "In", "In", "In", "As", "As", "As", "As", "As", "Al", "Al", "Al", "Al", "Al", "As", "As", "As", "As", "As", "Ga", "Ga", "Ga", "Ga", "Co", "Co", "Ga", "Ga", "Co", "Ga", "Co", "Ga", "Ga", "Ga", "Ga", "Ga", "Ga", "Ga", "Co", "Ga", "Ga", "Co", "Co", "Co", "Ga", "Ga", "Ga", "Ga", "Ga", "Ga", "Ga", "Ga", "Ga", "Ga", "Ga", "Ga", "Co", "Co", "Co", "Co", "Ga", "Ga", "Ga", "Ga", "Ga", "Ga", "Ga", "Ga", "Ga", "Ga", "Ga", "Ga", "Co", "Co", "Co", "Co", "Ga", "Ga", "Ga", "Ga", "Ga", "Ga", "Ga", "Ga", "Ga", "Ga", "Ga", "Ga", "Co", "Co"], "cartesian_positions_angstrom": [[-0.601, 7.558, -16.268], [-2.125, 5.303, -16.214], [0.349, 4.529, -16.214], [-1.746, 10.787, -16.13], [-6.905, 5.438, -16.051], [-4.195, 11.622, -16.035], [-4.254, 4.594, -15.421], [0.988, 9.792, -15.202], [-5.325, 7.772, -15.135], [2.029, 6.729, -15.118], [-0.163, 6.1, -14.582], [-2.48, 6.82, -14.375], [-6.301, 3.955, -14.278], [-1.558, 3.974, -14.206], [-3.607, 10.107, -14.177], [-0.434, 0.676, -14.007], [-4.098, 7.994, -13.235], [-4.696, 2.63, -13.18], [-2.393, 1.974, -13.103], [-0.009, 7.9, -13.022], [-4.817, 5.665, -12.982], [0.741, 4.893, -12.975], [-2.785, 4.167, -11.982], [2.207, 8.162, -11.98], [-6.795, 4.213, -11.959], [-2.207, 8.324, -11.859], [-5.758, 8.39, -11.618], [-2.134, 2.021, -10.354], [-2.077, 10.446, -10.259], [-2.066, 6.208, -10.253], [-6.26, 6.239, -10.184], [2.188, 6.313, -10.021], [-0.078, 2.099, -8.669], [-0.009, 6.222, -8.612], [-4.145, 2.069, -8.656], [-4.141, 6.206, -8.612], [-4.041, 10.437, -8.497], [-4.14, 4.137, -7.267], [-4.145, 8.294, -7.242], [0.006, 0.063, -7.222], [-0.009, 4.141, -7.26], [-0.016, 8.324, -7.269], [-6.214, 4.168, -5.905], [-6.238, 8.306, -5.919], [2.065, 8.315, -5.914], [-2.076, 4.152, -5.907], [-2.072, 8.306, -5.903], [-2.078, 10.389, -4.298], [-6.233, 6.233, -4.298], [2.078, 6.233, -4.298], [-2.078, 2.078, -4.298], [-2.078, 6.233, -4.298], [-4.156, 2.078, -2.695], [-4.156, 6.233, -2.695], [-4.156, 10.389, -2.695], [0.0, 2.078, -2.695], [0.0, 6.233, -2.695], [-4.156, 4.156, -1.348], [-4.156, 8.311, -1.348], [0.0, 0.0, -1.348], [0.0, 4.156, -1.348], [0.0, 8.311, -1.348], [-6.233, 4.156, 0.0], [-6.233, 8.311, 0.0], [2.078, 8.311, 0.0], [-2.078, 4.156, 0.0], [-2.078, 8.311, 0.0], [-2.078, 10.389, 1.603], [-6.233, 6.233, 1.603], [2.078, 6.233, 1.603], [-2.078, 2.078, 1.603], [-2.078, 6.233, 1.603], [-4.156, 2.078, 3.206], [-4.156, 6.233, 3.206], [-4.156, 10.389, 3.206], [0.0, 2.078, 3.206], [0.0, 6.233, 3.206], [-4.156, 4.156, 4.554], [-4.156, 8.311, 4.554], [0.0, 0.0, 4.554], [0.0, 4.156, 4.554], [0.0, 8.311, 4.554], [-6.231, 4.156, 5.908], [-6.235, 8.296, 5.912], [2.073, 8.301, 5.898], [-2.076, 4.156, 5.909], [-2.079, 8.306, 5.915], [-2.055, 2.066, 7.492], [2.039, 6.225, 7.497], [-2.072, 10.391, 7.507], [-2.083, 6.229, 7.517], [-6.237, 6.223, 7.523], [-4.185, 10.453, 9.083], [-4.124, 2.057, 9.09], [-0.001, 2.039, 9.135], [-4.157, 6.25, 9.146], [-0.015, 6.174, 9.141], [-4.157, 8.406, 10.413], [0.013, 8.278, 10.425], [-4.157, 4.125, 10.454], [-0.011, 4.087, 10.499], [-8.267, 4.154, 10.519], [-2.052, 8.523, 11.734], [-6.23, 8.27, 11.824], [-6.205, 3.964, 11.903], [2.058, 8.283, 11.887], [-2.065, 3.956, 11.937], [-2.804, 6.284, 12.585], [-5.514, 6.153, 12.871], [-3.467, 1.844, 13.149], [1.398, 6.27, 13.252], [0.041, 4.27, 13.28], [-1.826, 10.334, 13.317], [-0.438, 2.102, 14.228], [-3.671, 11.514, 14.281], [2.247, 8.346, 14.332], [-2.675, 8.447, 14.445], [-3.944, 6.297, 14.658], [-1.486, 5.347, 14.665], [0.018, 7.829, 15.186], [-5.01, 2.654, 15.267], [1.169, 4.368, 15.285], [-6.098, 5.536, 15.393], [-2.386, 1.509, 16.17], [2.659, 6.87, 16.159], [0.061, 0.651, 16.184], [-4.511, 7.782, 16.306], [-3.506, 4.78, 16.333], [-1.949, 6.995, 16.323], [2.124, 4.891, 17.383], [-4.041, 2.741, 17.419], [0.647, 2.654, 17.404], [-1.332, 8.989, 17.407], [-0.258, 5.745, 17.411], [-6.571, 3.599, 17.393], [-1.933, 3.495, 18.272], [-4.028, 9.721, 18.274], [3.211, 8.65, 18.276], [-2.938, 6.644, 18.368], [1.661, 6.326, 19.241], [-4.589, 4.274, 19.199], [-5.684, 7.494, 19.183], [0.58, 9.628, 19.262], [0.163, 4.173, 19.216], [-1.92, 10.451, 19.228], [-3.998, 6.269, 20.391], [2.244, 8.344, 20.386], [-1.512, 5.422, 20.411], [-3.604, 11.685, 20.378], [-0.432, 2.165, 20.373], [-2.507, 8.452, 20.416], [1.182, 4.494, 21.285], [-0.931, 10.791, 21.314], [-6.105, 5.563, 21.296], [0.124, 7.652, 21.303], [-4.45, 7.757, 22.208], [-2.395, 1.568, 22.184], [2.778, 6.831, 22.177], [-3.47, 4.819, 22.232], [0.101, 0.705, 22.202], [-1.991, 6.949, 22.223], [2.185, 4.833, 23.355], [-4.067, 2.813, 23.386], [0.713, 2.703, 23.385], [-1.387, 8.956, 23.384], [-0.304, 5.689, 23.344], [-6.532, 3.626, 23.41], [-1.957, 3.519, 24.29], [-4.008, 9.689, 24.286], [3.182, 8.66, 24.214], [-3.007, 6.632, 24.326], [1.671, 6.307, 25.152], [-4.586, 4.295, 25.225], [-5.649, 7.508, 25.211], [0.564, 9.605, 25.184], [0.178, 4.245, 25.17], [-1.9, 10.407, 25.232]]}, "structure_relaxed_in_r2scan": {"lattice_angstrom": [[4.156, 8.311, 0.0], [-8.311, 4.156, 0.0], [4.413, 2.997, 42.532]], "species": ["Ga", "Co", "Ga", "Ga", "Ga", "Co", "Ga", "Ga", "Ga", "Ga", "Co", "Ga", "Co", "Ga", "Ga", "Ga", "Co", "Ga", "Co", "Ga", "Ga", "Ga", "As", "As", "As", "As", "As", "In", "In", "In", "In", "In", "As", "As", "As", "As", "As", "Al", "Al", "Al", "Al", "Al", "As", "As", "As", "As", "As", "In", "In", "In", "In", "In", "As", "As", "As", "As", "As", "Al", "Al", "Al", "Al", "Al", "As", "As", "As", "As", "As", "In", "In", "In", "In", "In", "As", "As", "As", "As", "As", "Al", "Al", "Al", "Al", "Al", "As", "As", "As", "As", "As", "In", "In", "In", "In", "In", "As", "As", "As", "As", "As", "Al", "Al", "Al", "Al", "Al", "As", "As", "As", "As", "As", "Ga", "Ga", "Ga", "Ga", "Co", "Co", "Ga", "Ga", "Co", "Ga", "Co", "Ga", "Ga", "Ga", "Ga", "Ga", "Ga", "Ga", "Co", "Ga", "Ga", "Co", "Co", "Co", "Ga", "Ga", "Ga", "Ga", "Ga", "Ga", "Ga", "Ga", "Ga", "Ga", "Ga", "Ga", "Co", "Co", "Co", "Co", "Ga", "Ga", "Ga", "Ga", "Ga", "Ga", "Ga", "Ga", "Ga", "Ga", "Ga", "Ga", "Co", "Co", "Co", "Co", "Ga", "Ga", "Ga", "Ga", "Ga", "Ga", "Ga", "Ga", "Ga", "Ga", "Ga", "Ga", "Co", "Co"], "cartesian_positions_angstrom": [[-0.628, 7.514, -16.287], [-2.138, 5.304, -16.223], [0.319, 4.547, -16.227], [-1.771, 10.777, -16.112], [-6.927, 5.449, -16.031], [-4.211, 11.625, -16.048], [-4.236, 4.609, -15.392], [0.978, 9.738, -15.188], [-5.324, 7.778, -15.12], [2.017, 6.728, -15.135], [-0.17, 6.093, -14.572], [-2.5, 6.799, -14.359], [-6.283, 3.95, -14.278], [-1.542, 3.99, -14.178], [-3.649, 10.113, -14.156], [-0.427, 0.759, -14.033], [-4.11, 7.99, -13.215], [-4.703, 2.571, -13.218], [-2.392, 1.97, -13.104], [-0.027, 7.87, -12.975], [-4.835, 5.665, -12.96], [0.742, 4.913, -12.937], [-2.786, 4.178, -11.972], [2.209, 8.148, -11.998], [-6.808, 4.216, -11.93], [-2.217, 8.315, -11.82], [-5.762, 8.388, -11.585], [-2.116, 2.01, -10.371], [-2.071, 10.451, -10.265], [-2.062, 6.192, -10.25], [-6.262, 6.235, -10.177], [2.219, 6.326, -10.022], [-0.076, 2.09, -8.654], [0.009, 6.219, -8.617], [-4.134, 2.066, -8.66], [-4.14, 6.202, -8.608], [-4.025, 10.435, -8.481], [-4.133, 4.133, -7.271], [-4.142, 8.288, -7.244], [0.008, 0.053, -7.214], [0.001, 4.146, -7.263], [-0.012, 8.317, -7.28], [-6.208, 4.168, -5.898], [-6.232, 8.306, -5.91], [2.062, 8.315, -5.905], [-2.069, 4.153, -5.902], [-2.068, 8.307, -5.899], [-2.078, 10.389, -4.298], [-6.233, 6.233, -4.298], [2.078, 6.233, -4.298], [-2.078, 2.078, -4.298], [-2.078, 6.233, -4.298], [-4.156, 2.078, -2.695], [-4.156, 6.233, -2.695], [-4.156, 10.389, -2.695], [0.0, 2.078, -2.695], [0.0, 6.233, -2.695], [-4.156, 4.156, -1.348], [-4.156, 8.311, -1.348], [0.0, 0.0, -1.348], [0.0, 4.156, -1.348], [0.0, 8.311, -1.348], [-6.233, 4.156, 0.0], [-6.233, 8.311, 0.0], [2.078, 8.311, 0.0], [-2.078, 4.156, 0.0], [-2.078, 8.311, 0.0], [-2.078, 10.389, 1.603], [-6.233, 6.233, 1.603], [2.078, 6.233, 1.603], [-2.078, 2.078, 1.603], [-2.078, 6.233, 1.603], [-4.156, 2.078, 3.206], [-4.156, 6.233, 3.206], [-4.156, 10.389, 3.206], [0.0, 2.078, 3.206], [0.0, 6.233, 3.206], [-4.156, 4.156, 4.554], [-4.156, 8.311, 4.554], [0.0, 0.0, 4.554], [0.0, 4.156, 4.554], [0.0, 8.311, 4.554], [-6.231, 4.154, 5.899], [-6.234, 8.297, 5.904], [2.073, 8.3, 5.888], [-2.078, 4.154, 5.907], [-2.082, 8.295, 5.904], [-2.062, 2.06, 7.49], [2.036, 6.226, 7.492], [-2.084, 10.381, 7.491], [-2.088, 6.225, 7.526], [-6.228, 6.221, 7.518], [-4.186, 10.454, 9.066], [-4.148, 2.028, 9.071], [0.001, 2.027, 9.105], [-4.166, 6.252, 9.147], [-0.014, 6.18, 9.128], [-4.171, 8.422, 10.412], [-0.008, 8.268, 10.446], [-4.161, 4.097, 10.415], [-0.014, 4.077, 10.465], [-8.258, 4.155, 10.51], [-2.075, 8.483, 11.755], [-6.243, 8.261, 11.798], [-6.203, 3.964, 11.897], [2.062, 8.278, 11.865], [-2.09, 3.914, 11.844], [-2.737, 6.199, 12.596], [-5.521, 6.169, 12.871], [-3.465, 1.817, 13.146], [1.384, 6.27, 13.224], [0.01, 4.296, 13.296], [-1.812, 10.333, 13.302], [-0.411, 2.1, 14.205], [-3.658, 11.493, 14.266], [2.225, 8.344, 14.315], [-2.726, 8.503, 14.432], [-3.946, 6.318, 14.63], [-1.459, 5.387, 14.71], [-0.016, 7.874, 15.159], [-4.987, 2.68, 15.222], [1.158, 4.373, 15.272], [-6.092, 5.54, 15.39], [-2.356, 1.531, 16.137], [2.655, 6.886, 16.132], [0.077, 0.639, 16.176], [-4.502, 7.795, 16.28], [-3.514, 4.791, 16.294], [-1.958, 7.028, 16.32], [2.146, 4.905, 17.351], [-4.018, 2.757, 17.387], [0.654, 2.656, 17.398], [-1.322, 9.012, 17.405], [-0.261, 5.744, 17.389], [-6.565, 3.596, 17.397], [-1.919, 3.505, 18.256], [-4.02, 9.713, 18.285], [3.212, 8.647, 18.264], [-2.897, 6.667, 18.376], [1.661, 6.321, 19.235], [-4.595, 4.278, 19.187], [-5.705, 7.485, 19.171], [0.583, 9.652, 19.262], [0.163, 4.178, 19.222], [-1.915, 10.452, 19.242], [-4.005, 6.275, 20.38], [2.24, 8.345, 20.372], [-1.505, 5.408, 20.44], [-3.602, 11.69, 20.385], [-0.434, 2.172, 20.384], [-2.507, 8.468, 20.444], [1.189, 4.494, 21.296], [-0.934, 10.792, 21.33], [-6.1, 5.565, 21.304], [0.125, 7.654, 21.299], [-4.444, 7.772, 22.215], [-2.398, 1.572, 22.182], [2.775, 6.826, 22.167], [-3.468, 4.82, 22.235], [0.115, 0.712, 22.226], [-1.977, 6.958, 22.254], [2.192, 4.847, 23.374], [-4.062, 2.811, 23.405], [0.735, 2.703, 23.42], [-1.381, 8.97, 23.414], [-0.288, 5.685, 23.37], [-6.515, 3.643, 23.437], [-1.955, 3.54, 24.298], [-4.002, 9.695, 24.324], [3.142, 8.622, 24.209], [-3.006, 6.636, 24.351], [1.682, 6.295, 25.202], [-4.587, 4.308, 25.258], [-5.648, 7.496, 25.231], [0.588, 9.631, 25.227], [0.158, 4.232, 25.23], [-1.891, 10.417, 25.288]]}}, {"contact_face": "(110)", "contact_strains_percent": [-2.6, -4.9], "area_angstrom2": 103.6, "formula": "Al24As50Co28Ga87In25", "electron_barrier_eV": 0.61, "hole_barrier_eV": 0.75, "interface_energy_J_per_m2": 0.81, "k_mesh": [4, 2, 1], "largest_force_eV_per_angstrom": 0.073, "relaxation_settled": true, "thickest_mixed_layer_angstrom": 1.9, "contact_atoms": 115, "contact_atoms_over_3.6_angstrom_from_the_semiconductors": 81, "structure_from_the_learned_potential": {"lattice_angstrom": [[8.311, 0.0, 0.0], [0.0, 12.467, 0.0], [-0.119, 6.151, 41.641]], "species": ["Ga", "Ga", "Ga", "Ga", "Ga", "Ga", "Ga", "Ga", "Co", "Co", "Co", "Co", "Ga", "Ga", "Co", "Co", "Ga", "Ga", "Ga", "Ga", "Ga", "Ga", "Ga", "Ga", "Ga", "Ga", "Ga", "Ga", "Ga", "Ga", "Co", "Co", "As", "As", "In", "In", "In", "In", "In", "In", "As", "As", "As", "As", "As", "As", "Al", "Al", "Al", "Al", "Al", "Al", "As", "As", "As", "As", "As", "As", "In", "In", "In", "In", "In", "In", "As", "As", "As", "As", "As", "As", "Al", "Al", "Al", "Al", "Al", "Al", "As", "As", "As", "As", "As", "As", "In", "In", "In", "In", "In", "In", "As", "As", "As", "As", "As", "As", "Al", "Al", "Al", "Al", "Al", "Al", "As", "As", "As", "As", "As", "As", "In", "In", "In", "In", "In", "In", "As", "As", "As", "As", "As", "As", "Al", "Al", "Al", "Al", "Al", "Al", "As", "As", "As", "As", "As", "As", "Ga", "Ga", "Ga", "Ga", "Ga", "Co", "Co", "Ga", "Ga", "Ga", "Ga", "Ga", "Ga", "In", "Ga", "Ga", "Ga", "Co", "Ga", "Co", "Co", "Co", "Co", "Ga", "Ga", "Co", "Ga", "Ga", "Ga", "Ga", "Ga", "Ga", "Ga", "Ga", "Ga", "Ga", "Co", "Co", "Ga", "Ga", "Ga", "Ga", "Ga", "Ga", "Ga", "Ga", "Co", "Co", "Ga", "Ga", "Ga", "Ga", "Co", "Co", "Ga", "Ga", "Ga", "Ga", "Ga", "Ga", "Co", "Co", "Ga", "Ga", "Ga", "Ga", "Ga", "Ga", "Co", "Co", "Ga", "Ga", "Ga", "Ga", "Ga", "Ga", "Ga", "Ga", "Co", "Co", "Ga", "Ga", "Ga", "Ga"], "cartesian_positions_angstrom": [[0.748, 3.541, -15.542], [0.736, 9.746, -15.538], [3.416, 6.864, -15.537], [3.41, 3.532, -15.545], [3.414, 9.746, -15.543], [3.404, 0.601, -15.543], [0.746, 0.603, -15.548], [0.738, 6.859, -15.534], [4.946, 5.199, -15.667], [7.519, 11.413, -15.67], [4.946, 11.412, -15.67], [7.52, 5.2, -15.67], [6.232, 6.775, -14.236], [6.229, 0.625, -14.478], [2.076, 8.307, -14.248], [2.075, 2.071, -14.293], [6.237, 3.52, -14.483], [6.237, 9.845, -14.235], [2.067, 3.848, -12.417], [4.24, 5.155, -13.299], [8.226, 11.466, -13.302], [4.235, 11.453, -13.3], [3.995, 2.07, -13.005], [0.103, 8.307, -12.939], [4.052, 8.316, -12.948], [0.15, 2.066, -13.012], [8.215, 5.163, -13.296], [2.071, 10.117, -12.643], [2.083, 6.504, -12.636], [2.076, 0.299, -12.374], [6.23, 2.076, -12.632], [6.233, 8.311, -12.45], [6.227, 12.288, -11.883], [6.226, 4.333, -11.884], [6.24, 9.916, -10.44], [6.234, 6.715, -10.44], [2.09, 2.121, -10.253], [2.085, 10.282, -10.048], [6.242, 2.081, -10.102], [2.081, 6.345, -10.044], [4.27, 10.373, -8.636], [8.211, 10.375, -8.636], [8.206, 6.259, -8.637], [4.268, 6.256, -8.637], [0.044, 2.085, -8.575], [4.129, 2.087, -8.576], [-0.007, -0.02, -7.26], [8.303, 4.186, -7.257], [8.307, 8.317, -7.246], [4.171, -0.02, -7.262], [4.173, 4.185, -7.255], [4.165, 8.314, -7.246], [6.237, -0.002, -5.903], [6.238, 4.157, -5.898], [6.236, 8.311, -5.895], [2.083, -0.015, -5.922], [2.081, 4.17, -5.919], [2.08, 8.311, -5.911], [6.233, 10.389, -4.298], [6.233, 2.078, -4.298], [6.233, 6.233, -4.298], [2.078, 10.389, -4.298], [2.078, 2.078, -4.298], [2.078, 6.233, -4.298], [0.0, 10.389, -2.695], [0.0, 2.078, -2.695], [0.0, 6.233, -2.695], [4.156, 10.389, -2.695], [4.156, 2.078, -2.695], [4.156, 6.233, -2.695], [0.0, 0.0, -1.348], [8.311, 4.156, -1.348], [8.311, 8.311, -1.348], [4.156, 0.0, -1.348], [4.156, 4.156, -1.348], [4.156, 8.311, -1.348], [6.233, 0.0, 0.0], [6.233, 4.156, 0.0], [6.233, 8.311, 0.0], [2.078, 0.0, 0.0], [2.078, 4.156, 0.0], [2.078, 8.311, 0.0], [6.233, 10.389, 1.603], [6.233, 2.078, 1.603], [6.233, 6.233, 1.603], [2.078, 10.389, 1.603], [2.078, 2.078, 1.603], [2.078, 6.233, 1.603], [0.0, 10.389, 3.206], [0.0, 2.078, 3.206], [0.0, 6.233, 3.206], [4.156, 10.389, 3.206], [4.156, 2.078, 3.206], [4.156, 6.233, 3.206], [0.0, 0.0, 4.554], [8.311, 4.156, 4.554], [8.311, 8.311, 4.554], [4.156, 0.0, 4.554], [4.156, 4.156, 4.554], [4.156, 8.311, 4.554], [6.229, -0.014, 5.886], [6.232, 4.154, 5.899], [6.232, 8.307, 5.907], [2.082, 0.02, 5.905], [2.078, 4.125, 5.909], [2.079, 8.307, 5.936], [6.197, 2.062, 7.471], [6.235, 10.39, 7.498], [6.238, 6.228, 7.503], [2.07, 6.19, 7.512], [2.085, 10.424, 7.506], [2.08, 2.072, 7.556], [8.248, 2.025, 9.091], [8.309, 10.431, 9.109], [4.166, 6.181, 9.12], [8.303, 6.183, 9.134], [4.172, 10.438, 9.122], [4.186, 2.084, 9.165], [4.141, 8.306, 10.354], [0.087, 8.328, 10.377], [8.197, 4.061, 10.453], [8.231, 0.012, 10.519], [4.199, 0.023, 10.538], [4.232, 4.145, 10.546], [6.262, 8.311, 11.628], [2.015, 4.044, 11.679], [2.047, -0.021, 11.789], [2.134, 8.324, 11.803], [6.218, 0.213, 12.069], [6.26, 3.918, 12.098], [6.829, 6.194, 12.968], [1.587, 6.128, 13.027], [6.232, 10.424, 13.093], [2.033, 10.41, 13.262], [2.031, 2.031, 13.12], [6.202, 2.042, 13.761], [6.108, 8.242, 14.031], [3.814, 7.865, 14.376], [0.077, 7.635, 14.474], [8.268, 2.115, 14.597], [4.136, 1.977, 14.619], [0.052, 10.447, 14.76], [3.995, 10.701, 14.76], [3.144, 4.889, 14.893], [6.211, 0.284, 15.436], [6.222, 3.738, 15.503], [6.087, 6.622, 15.713], [2.043, 2.169, 15.572], [6.12, 9.582, 15.915], [1.933, 8.335, 15.73], [7.426, 11.349, 16.998], [4.839, 11.343, 17.007], [4.803, 5.125, 17.071], [0.66, 0.56, 16.775], [3.276, 0.518, 16.794], [7.346, 5.123, 17.146], [0.68, 3.592, 16.86], [0.652, 6.714, 16.927], [3.306, 6.856, 17.014], [3.282, 9.685, 17.091], [3.392, 3.352, 17.156], [0.643, 9.69, 17.158], [6.075, 3.556, 18.371], [6.123, 9.878, 18.482], [6.084, 6.654, 18.436], [6.113, 0.414, 18.304], [1.948, 8.218, 18.447], [1.944, 1.96, 18.326], [8.167, 8.162, 19.274], [8.158, 1.988, 19.13], [8.234, 5.085, 19.28], [8.245, 11.406, 19.234], [4.035, 8.218, 19.309], [4.019, 1.871, 19.264], [3.952, 5.123, 19.267], [3.98, 11.382, 19.238], [6.108, 8.241, 20.193], [6.112, 1.969, 20.123], [1.946, 3.495, 20.182], [1.948, 9.791, 20.202], [1.944, 6.672, 20.224], [1.933, 0.455, 20.174], [3.239, 5.09, 21.517], [3.24, 11.346, 21.514], [7.412, 6.732, 21.536], [7.42, 0.521, 21.496], [4.802, 6.734, 21.535], [4.822, 0.495, 21.529], [7.423, 3.435, 21.489], [7.428, 9.705, 21.521], [0.668, 5.089, 21.526], [0.671, 11.35, 21.51], [4.807, 3.449, 21.476], [4.801, 9.713, 21.54], [1.955, 3.504, 22.833], [1.956, 9.779, 22.863], [1.956, 6.662, 22.872], [1.957, 0.472, 22.828], [6.112, 8.225, 22.876], [6.114, 1.99, 22.868], [4.044, 8.219, 23.807], [4.038, 1.995, 23.78], [3.954, 5.069, 23.783], [3.938, 11.365, 23.793], [8.179, 8.225, 23.806], [8.184, 1.985, 23.79], [8.272, 5.072, 23.79], [8.274, 11.371, 23.784], [1.955, 8.224, 24.664], [1.957, 1.988, 24.668], [6.113, 3.561, 24.651], [6.111, 9.898, 24.529], [6.112, 6.559, 24.538], [6.11, 0.421, 24.655]]}, "structure_relaxed_in_r2scan": {"lattice_angstrom": [[8.311, 0.0, 0.0], [0.0, 12.467, 0.0], [-0.123, 6.147, 41.688]], "species": ["Ga", "Ga", "Ga", "Ga", "Ga", "Ga", "Ga", "Ga", "Co", "Co", "Co", "Co", "Ga", "Ga", "Co", "Co", "Ga", "Ga", "Ga", "Ga", "Ga", "Ga", "Ga", "Ga", "Ga", "Ga", "Ga", "Ga", "Ga", "Ga", "Co", "Co", "As", "As", "In", "In", "In", "In", "In", "In", "As", "As", "As", "As", "As", "As", "Al", "Al", "Al", "Al", "Al", "Al", "As", "As", "As", "As", "As", "As", "In", "In", "In", "In", "In", "In", "As", "As", "As", "As", "As", "As", "Al", "Al", "Al", "Al", "Al", "Al", "As", "As", "As", "As", "As", "As", "In", "In", "In", "In", "In", "In", "As", "As", "As", "As", "As", "As", "Al", "Al", "Al", "Al", "Al", "Al", "As", "As", "As", "As", "As", "As", "In", "In", "In", "In", "In", "In", "As", "As", "As", "As", "As", "As", "Al", "Al", "Al", "Al", "Al", "Al", "As", "As", "As", "As", "As", "As", "Ga", "Ga", "Ga", "Ga", "Ga", "Co", "Co", "Ga", "Ga", "Ga", "Ga", "Ga", "Ga", "In", "Ga", "Ga", "Ga", "Co", "Ga", "Co", "Co", "Co", "Co", "Ga", "Ga", "Co", "Ga", "Ga", "Ga", "Ga", "Ga", "Ga", "Ga", "Ga", "Ga", "Ga", "Co", "Co", "Ga", "Ga", "Ga", "Ga", "Ga", "Ga", "Ga", "Ga", "Co", "Co", "Ga", "Ga", "Ga", "Ga", "Co", "Co", "Ga", "Ga", "Ga", "Ga", "Ga", "Ga", "Co", "Co", "Ga", "Ga", "Ga", "Ga", "Ga", "Ga", "Co", "Co", "Ga", "Ga", "Ga", "Ga", "Ga", "Ga", "Ga", "Ga", "Co", "Co", "Ga", "Ga", "Ga", "Ga"], "cartesian_positions_angstrom": [[0.726, 3.525, -15.537], [0.714, 9.73, -15.525], [3.441, 6.895, -15.526], [3.427, 3.522, -15.536], [3.438, 9.73, -15.527], [3.424, 0.629, -15.536], [0.723, 0.633, -15.538], [0.714, 6.893, -15.525], [4.941, 5.2, -15.687], [7.519, 11.422, -15.682], [4.943, 11.422, -15.685], [7.521, 5.202, -15.687], [6.231, 6.809, -14.263], [6.229, 0.685, -14.526], [2.077, 8.312, -14.241], [2.075, 2.077, -14.292], [6.234, 3.468, -14.534], [6.234, 9.815, -14.262], [2.073, 3.841, -12.432], [4.26, 5.166, -13.307], [8.201, 11.46, -13.3], [4.262, 11.451, -13.301], [4.007, 2.078, -13.018], [0.103, 8.312, -12.916], [4.05, 8.316, -12.914], [0.143, 2.074, -13.019], [8.2, 5.172, -13.305], [2.074, 10.126, -12.636], [2.077, 6.498, -12.642], [2.077, 0.314, -12.43], [6.231, 2.081, -12.622], [6.232, 8.311, -12.446], [6.229, 12.313, -11.892], [6.229, 4.314, -11.898], [6.238, 9.909, -10.466], [6.235, 6.715, -10.467], [2.082, 2.076, -10.273], [2.081, 10.29, -10.033], [6.237, 2.081, -10.102], [2.08, 6.337, -10.038], [4.275, 10.38, -8.628], [8.198, 10.38, -8.628], [8.198, 6.247, -8.63], [4.272, 6.246, -8.63], [0.042, 2.081, -8.577], [4.121, 2.081, -8.576], [-0.01, -0.019, -7.253], [8.301, 4.182, -7.254], [8.312, 8.313, -7.247], [4.17, -0.02, -7.254], [4.17, 4.181, -7.253], [4.158, 8.313, -7.248], [6.235, 0.004, -5.892], [6.235, 4.152, -5.892], [6.235, 8.311, -5.891], [2.08, -0.012, -5.912], [2.079, 4.168, -5.912], [2.079, 8.311, -5.9], [6.233, 10.389, -4.298], [6.233, 2.078, -4.298], [6.233, 6.233, -4.298], [2.078, 10.389, -4.298], [2.078, 2.078, -4.298], [2.078, 6.233, -4.298], [0.0, 10.389, -2.695], [0.0, 2.078, -2.695], [0.0, 6.233, -2.695], [4.156, 10.389, -2.695], [4.156, 2.078, -2.695], [4.156, 6.233, -2.695], [0.0, 0.0, -1.348], [8.311, 4.156, -1.348], [8.311, 8.311, -1.348], [4.156, 0.0, -1.348], [4.156, 4.156, -1.348], [4.156, 8.311, -1.348], [6.233, 0.0, 0.0], [6.233, 4.156, 0.0], [6.233, 8.311, 0.0], [2.078, 0.0, 0.0], [2.078, 4.156, 0.0], [2.078, 8.311, 0.0], [6.233, 10.389, 1.603], [6.233, 2.078, 1.603], [6.233, 6.233, 1.603], [2.078, 10.389, 1.603], [2.078, 2.078, 1.603], [2.078, 6.233, 1.603], [0.0, 10.389, 3.206], [0.0, 2.078, 3.206], [0.0, 6.233, 3.206], [4.156, 10.389, 3.206], [4.156, 2.078, 3.206], [4.156, 6.233, 3.206], [0.0, 0.0, 4.554], [8.311, 4.156, 4.554], [8.311, 8.311, 4.554], [4.156, 0.0, 4.554], [4.156, 4.156, 4.554], [4.156, 8.311, 4.554], [6.228, -0.024, 5.884], [6.232, 4.158, 5.899], [6.234, 8.307, 5.904], [2.083, 0.023, 5.907], [2.078, 4.12, 5.908], [2.079, 8.304, 5.935], [6.191, 2.056, 7.458], [6.24, 10.382, 7.504], [6.241, 6.233, 7.505], [2.07, 6.184, 7.507], [2.089, 10.423, 7.507], [2.079, 2.069, 7.564], [8.235, 2.012, 9.067], [8.315, 10.418, 9.106], [4.161, 6.187, 9.105], [8.307, 6.179, 9.123], [4.174, 10.434, 9.115], [4.19, 2.081, 9.15], [4.142, 8.304, 10.361], [0.092, 8.316, 10.388], [8.186, 4.044, 10.434], [8.225, 0.006, 10.517], [4.201, 0.021, 10.537], [4.226, 4.148, 10.532], [6.267, 8.295, 11.61], [2.002, 4.044, 11.638], [2.046, 0.003, 11.768], [2.144, 8.328, 11.819], [6.217, 0.196, 12.071], [6.256, 3.918, 12.074], [6.7, 6.183, 12.983], [1.602, 6.089, 13.047], [6.244, 10.408, 13.107], [2.039, 10.449, 13.274], [2.041, 2.059, 13.117], [6.191, 2.046, 13.723], [6.121, 8.246, 14.015], [3.816, 7.972, 14.381], [0.104, 7.646, 14.42], [8.265, 2.101, 14.554], [4.127, 1.974, 14.595], [0.06, 10.474, 14.778], [3.997, 10.844, 14.774], [3.291, 4.932, 14.845], [6.218, 0.284, 15.429], [6.226, 3.775, 15.47], [6.1, 6.598, 15.681], [2.026, 2.148, 15.598], [6.103, 9.549, 15.929], [1.92, 8.288, 15.746], [7.43, 11.35, 17.005], [4.822, 11.347, 17.013], [4.798, 5.13, 17.094], [0.652, 0.564, 16.755], [3.288, 0.542, 16.772], [7.346, 5.118, 17.163], [0.656, 3.595, 16.79], [0.625, 6.719, 16.9], [3.314, 6.869, 16.997], [3.276, 9.671, 17.06], [3.374, 3.364, 17.112], [0.64, 9.669, 17.146], [6.056, 3.588, 18.401], [6.12, 9.89, 18.5], [6.082, 6.658, 18.437], [6.113, 0.394, 18.313], [1.947, 8.219, 18.448], [1.94, 1.97, 18.321], [8.161, 8.151, 19.271], [8.145, 2.009, 19.105], [8.236, 5.087, 19.297], [8.27, 11.396, 19.234], [4.037, 8.221, 19.307], [4.025, 1.876, 19.237], [3.923, 5.139, 19.275], [3.954, 11.369, 19.239], [6.107, 8.237, 20.211], [6.11, 1.964, 20.122], [1.944, 3.476, 20.2], [1.944, 9.751, 20.241], [1.938, 6.711, 20.266], [1.928, 0.496, 20.204], [3.237, 5.094, 21.542], [3.236, 11.352, 21.531], [7.412, 6.73, 21.557], [7.418, 0.522, 21.505], [4.805, 6.728, 21.55], [4.821, 0.496, 21.54], [7.421, 3.437, 21.505], [7.429, 9.709, 21.532], [0.662, 5.089, 21.549], [0.664, 11.353, 21.529], [4.805, 3.454, 21.486], [4.79, 9.714, 21.55], [1.952, 3.457, 22.816], [1.952, 9.735, 22.857], [1.952, 6.704, 22.873], [1.955, 0.518, 22.816], [6.108, 8.229, 22.914], [6.11, 1.99, 22.891], [4.042, 8.219, 23.843], [4.037, 2.002, 23.81], [3.911, 5.05, 23.823], [3.894, 11.388, 23.828], [8.176, 8.227, 23.84], [8.18, 1.989, 23.816], [8.305, 5.05, 23.829], [8.31, 11.395, 23.82], [1.952, 8.225, 24.722], [1.954, 1.988, 24.719], [6.109, 3.547, 24.692], [6.109, 9.957, 24.506], [6.109, 6.506, 24.517], [6.106, 0.434, 24.69]]}}], "notes_on_the_results": {"notes": ["in cells 1 and 2 the two interfaces together are rich in the semiconductor's anions, as the search could choose among a face's endings and add atoms; a real contact with fewer to draw on could have another barrier", "in 1 of its 3 cells the two crystals have mixed, so the interface isn't abrupt: the barrier there is that of the mixed layer found, and not of the contact's own crystal and face, and the interface energy includes the heat of that reaction, as far as this thin cell and short search let it go", "the search could add or remove atoms at the chemical potentials given, as if from a reservoir, and the interface energy includes what that gained; had the two crystals been their only source, with pure elements left over or the alloy's proportions shifted, the same cells would give 0.98 J/m², or less if those elements reacted in turn", "along (001) this ordered alloy is a stack of pure planes, and the search tried only three of each face's four endings, so which parent compound's layer meets the contact, and a surplus of up to a plane, may come from that limit or from only a slight preference"]}, "run_times": ["structure search with the learned potential PET-MAD, 4 runs (145 to 214 atoms): 619 to 1,505 s each on 16 vCPUs (AMD EPYC).", "r²SCAN relaxation in our DFT code, 2 runs (145 to 177 atoms): 240 to 244 s each on 16 vCPUs (AMD EPYC).", "r²SCAN single point in our DFT code (145 atoms): 835 s on 60 vCPUs (Intel Xeon).", "r²SCAN single point in our DFT code, 2 runs (177 to 214 atoms): 168 to 437 s each on 60 vCPUs (AMD EPYC, Intel Xeon).", "r²SCAN relaxation in our DFT code (214 atoms): 325 s on 60 vCPUs (Intel Xeon)."]}